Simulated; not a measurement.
{"formula": "P2TeSe6", "space_group": "R3", "property": "second-order optical susceptibility", "method": {"name": "r²SCAN perturbation theory to third order, for the electrons at low frequency with the ions held, on the structure from r²SCAN+rVV10", "program": "The DFT code, with our own scripts for the figures over directions", "known_error": "In our tests on 17 crystals with gaps over 1.5 eV in r²SCAN, a main entry was typically 15% from the one measured with infrared light and at worst 3 times it, in NaNO₂, and small entries were far rougher."}, "notes": ["The response has local fields but no excitons, and keeps r²SCAN's own gap, which is about 1.6 eV on its k-mesh, though a mesh can miss the band edges.", "d is half of χ⁽²⁾, in Voigt's notation with x along a and z along c. Symmetry, and Kleinman's at low frequency, gives the entries that aren't listed, and all change sign in the inverted crystal.", "A powder's d is Kurtz and Perry's root mean square over orientations, which ignores phase matching. The largest d is a size, without its sign.", "Miller's ratio is the powder's d over the cube of the mean linear susceptibility.", "The values leave out spin–orbit coupling.", "The remaining notes are on the crystal's structure and ground state.", "The gap in r²SCAN+rVV10 is typically 20 to 30% too narrow, by our tests.", "With spin–orbit coupling a gap in r²SCAN+rVV10 is usually too narrow, so it needn't be nearer the real one than the gap without."], "structure": {"cell": {"a": 6.466, "c": 20.009}, "sites": [["P", "3a", 0, 0, 0], ["P", "3a", 0, 0, 0.112], ["Te", "3a", 0, 0, 0.3881], ["Se", "9b", 0.0106, 0.6709, 0.8098], ["Se", "9b", 0.0183, 0.3342, 0.6357]], "relaxed_in": "r²SCAN+rVV10", "starting_structure": "a guess, made by putting other elements into another crystal's structure, and relaxing or resizing it with learned potentials"}, "values": {"powder_d_pm_per_V": 59.4, "largest_d_with_pump_and_harmonic_polarised_alike_pm_per_V": 74.1, "light_polarised_for_that_d": "at θ = 80° from z and φ = 29° from x", "d_pm_per_V": {"d22": -71.1, "d33": 66.3, "d31": 11.5, "d11": 3.19}, "refractive_indices_for_light_polarised": {"across c": 3.448, "along c": 2.662}, "miller_ratio_pm_per_V": 0.074}, "ground_state": {"method": "r²SCAN+rVV10", "program": "dft", "energy_above_hull_meV_per_atom": 0, "magnetic_order": "none"}, "run_times": {"this_property": ["r²SCAN DFPT Raman tensors and χ⁽²⁾ with their ground state (9 atoms, 4×4×4 k-mesh, 7×7×7 k-mesh for the density and further k-points of its own for the field's response): 8.0 min on 16 vCPUs (Intel Xeon)."]}}